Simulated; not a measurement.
{"formula": "CuScHfSe4", "space_group": "Imma", "property": "point defect", "of": {"defect": "Se vacancy", "site": ["Se", "8i", 0.2443, 0.25, 0.0062]}, "method": {"name": "r²SCAN supercell at one k-point, searched from several starting structures in PBEsol, corrected for its size, and set against HSE06's band edges", "program": "VASP 6.6.1, with our DFT code for the band edges and the permittivity, and pydefect 0.10.1 for the correction", "known_error": "Seven anion vacancies' levels were 0.6 eV from measured ones on average; formation energies were 0.5 eV off for Schottky and Frenkel pairs, nearly all in halides, and a like calculation of neutral oxygen vacancies was 0.8 eV off; those tests had no host whose gap r²SCAN closes."}, "notes": ["The values leave out spin–orbit coupling.", "The remaining notes are on the crystal's structure and ground state.", "r²SCAN puts Cu's and Ag's filled d levels too high, so such a compound's gap is typically 0.6 to 1.1 eV too narrow, and can close."], "caution": "Some of these results are doubtful; see the notes after them.", "structure": {"cell": {"a": 7.692, "b": 7.707, "c": 10.906}, "sites": [["Cu", "4e", 0, 0.25, 0.6198], ["Sc", "4a", 0, 0, 0], ["Hf", "4c", 0.25, 0.25, 0.25], ["Se", "8h", 0, 0.0066, 0.2494], ["Se", "8i", 0.2443, 0.25, 0.0062]], "relaxed_in": "r²SCAN", "starting_structure": "a calculated one from the Alexandria database"}, "values": {"host_band_gap_eV": 0.59, "stable_charges": [2, 1, 0], "further_charges_may_be_stable": true, "transition_levels": [{"charges": "+2/+1", "above_valence_band_eV": 0.57, "below_conduction_band_eV": 0.02, "kind": "shallow donor"}, {"charges": "+1/0", "above_valence_band_eV": 0.58, "below_conduction_band_eV": 0.01, "kind": "shallow donor"}], "formation_energy_with_fermi_level_at_valence_band_top_eV": {"+2": 1.52, "+1": 2.08, "0": 2.67}, "formation_energy_with_fermi_level_in_mid_gap_eV": 2.1, "growth_for_these_energies": {"favours_the_defect": "most", "chemical_potentials_from_elements_at_0_K_eV": {"Se": -0.62}, "in_equilibrium_with": ["elemental Cu", "solid HfSe₂ from the Materials Project", "solid Sc₂Se₃ from the Materials Project"]}, "opposite_growth": {"chemical_potentials_from_elements_at_0_K_eV": {"Se": -0.19}, "in_equilibrium_with": ["solid HfSe₂ from the Materials Project", "solid Sc₂Se₃ from the Materials Project", "solid CuSe from our own calculations"], "adds_to_formation_energy_eV": 0.44}}, "ground_state": {"method": "r²SCAN", "program": "our DFT code", "energy_above_hull_meV_per_atom": 0, "magnetic_order": "none"}, "notes_on_the_results": {"notes": ["Charges from +2 to 0 were calculated, in a supercell of 56 atoms whose images lie 10.9 Å apart. There, at one mean-value k-point, away from Γ, VASP relaxed six defect structures with PBEsol, and then, with r²SCAN, the best at each charge that the defect held. A relaxation stops, often at its first step in the second functional, once it is predicted to gain under 4 meV more in the first or 8 meV in the second, and that gain is counted. One that runs out of steps may have up to 50 meV left. The size correction (after Kumagai and Oba) uses a static permittivity of 19 to 32 by axis, from our DFT code's perturbation theory with r²SCAN. That functional gives this crystal next to no gap, so the permittivity is a rough one, from a coarse k-mesh that avoids the points of high symmetry. Of two sites it is on the one that is lowest at a charge of +2, by 0.14 eV in PBEsol. Its other charges were started only there, and on another site its levels may differ.", "Aligned by the mean electrostatic potential, HSE06's valence-band top lies 0.38 eV below r²SCAN's, and its conduction-band bottom 0.18 eV above r²SCAN's, whose gap is 0.02 eV with the supercell's settings. Since its bands meet or nearly do, r²SCAN's edges needn't be the same states as HSE06's, so whatever rests on them is rough. Unless it is said below, a deep level stays put while those edges move, so its depth changes by that edge's shift.", "The level (+2/+1) is shallow: no deeper state of its electron was found by a search that began in PBEsol, and a hydrogen-like model with a calculated band mass of 0.2 free-electron masses binds it by roughly 0.019 eV. The level (+1/0) is shallow: no deeper state of its electron was found by a search that began in PBEsol, and a hydrogen-like model with a calculated band mass of 0.2 free-electron masses binds it by under 0.01 eV.", "At a charge of +2, its nearest Cu (at first 2.40 Å away) moves about 0.65 Å outwards, its nearest Hf (at first 2.66 Å away) moves about 0.4 Å outwards, and its 2 nearest Sc (at first 2.69 Å away) move about 0.3 Å outwards.", "No run was made at a negative charge, since the search stops where PBEsol shows no level of the defect's own for more electrons, so such a state isn't ruled out.", "With so narrow a gap in r²SCAN the bands are far from parabolic, so the band mass is rough, and so is a shallow level's depth."]}, "run_times": {"this_property": ["Our DFT code, r²SCAN single point (14 atoms, 3×3×3 k-mesh): 18 s on 4 vCPUs (Intel Xeon).", "Our DFT code, HSE06 single point, 2 runs (14 atoms, 48 k-points): 1.9 to 3.6 min each on 16 vCPUs (Intel Xeon).", "Our DFT code, HSE06 single point with band energies (14 atoms, 48 k-points, bands at 4 k-points): 4.6 min on 16 vCPUs (Intel Xeon).", "Our DFT code, r²SCAN single point with band energies (14 atoms, 4×4×4 k-mesh, bands at 4 k-points): 27 s on 4 vCPUs (Intel Xeon).", "Our DFT code, r²SCAN DFPT permittivity and Born charges with their ground state (14 atoms, 3×3×3 k-mesh): 7.3 min on 16 vCPUs (Intel Xeon).", "Our DFT code, r²SCAN DFPT Γ-point phonons with their ground state (14 atoms, 3×3×3 k-mesh): 34 min on 16 vCPUs (Intel Xeon).", "pydefect, finite-size charge corrections, 5 runs: 2 to 3 s each on 4 vCPUs (AMD EPYC), summing to 13 s.", "Its runs, timed or not, include those on the perfect crystal, and any on an element, but not those behind its hull of competing phases."]}}